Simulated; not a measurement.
{"formula": "CaNi2Pd", "space_group": "R-3m", "property": "relaxed structure and formation energy", "method": {"name": "r²SCAN", "program": "dft", "known_error": "On magnetic metals in our tests, it missed measured formation enthalpies by 0.08 eV per atom and volumes by 2% on average. Its competing phases and elements may have used any of our builds. Put on one zero, their energies agreed within 0.13 meV per atom in nine of ten, but about one magnetic run in fifty ended in another state."}, "notes": ["A learned potential took the relaxation's first steps, and DFT finished it. No distortion of lower symmetry was looked for, except any that an order of spins or orbitals brings, so the crystal may be unstable against one.", "The hull is built from a list of measured and predicted phases of these elements, in the same method. Most of those were relaxed by a learned potential and then loosely by DFT, which in a few left the potential's cell as it was.", "In our tests the cohesive energies of 22 transition metals missed by 0.4 eV per atom on average, and a compound carries its elements' errors in proportion.", "The states at the Fermi level are averaged over about 0.1 eV.", "A label such as Ca1 counts that element's sites, in the structure's order.", "Our list of phases has no other structure of this formula, so none was compared.", "r²SCAN can give a metal moments that are too large, or that the real one lacks, and can choose the wrong order."], "caution": "Some of these results are doubtful; see the notes after them.", "structure": {"cell": {"a": 5.02, "c": 25.69}, "sites": [["Ca", "3a", 0, 0, 0], ["Ca", "6c", 0, 0, 0.1388], ["Ni", "18h", 0.1656, 0.8344, 0.251], ["Pd", "3b", 0, 0, 0.5], ["Pd", "6c", 0, 0, 0.3325]], "relaxed_in": "r²SCAN", "before_relaxation": {"source": "a calculated one from the Open Quantum Materials Database", "space_group": "R-3m", "cell": {"a": 5.056, "c": 25.667}, "sites": [["Ca", "3a", 0, 0, 0], ["Ca", "6c", 0, 0, 0.1394], ["Ni", "18h", 0.1652, 0.8348, 0.2501], ["Pd", "3b", 0, 0, 0.5], ["Pd", "6c", 0, 0, 0.3329]]}}, "values": {"formation_energy_eV_per_atom": -0.268, "energy_above_hull_meV_per_atom": 67, "cohesive_energy_eV_per_atom": 4.14, "band_gap_eV": 0.0, "states_at_fermi_level_per_eV_per_atom": 0.62, "unenhanced_sommerfeld_coefficient_mJ_per_K2_per_mol_of_atoms": 1.47, "density_g_per_cm3": 7.03, "volume_Å3_per_atom": 15.57, "magnetic_order": "ferromagnetic", "kind_of_order_is_decided_in_this_method": false, "net_moment_μB_per_formula_unit": 1.0, "dimensions_of_bonding": 3, "is_polar": false, "nearest_neighbours_Å": {"Ni–Ni": 2.49, "Ni–Pd": 2.54, "Ca–Ni": 2.9, "Ca–Pd": 2.9}, "neighbours": {"Ca1": "6 Pd at 2.90 Å, 12 Ni at 3.28 Å and 2 Ca at 3.57 Å", "Ca2": "9 Ni (6 at 2.90 and 3 at 3.22 Å), 3 Pd at 2.99 Å and 4 Ca (3 at 3.23 and 1 at 3.57 Å)", "Ni": "4 Ni (2 at 2.49 and 2 at 2.53 Å), 3 Pd (1 at 2.54, 1 at 2.59 and 1 at 2.61 Å) and 5 Ca (2 at 2.90, 1 at 3.22 and 2 at 3.28 Å) [icosahedron]", "Pd1": "6 Ni at 2.61 Å and 6 Ca at 2.99 Å [icosahedron]", "Pd2": "6 Ni (3 at 2.54 and 3 at 2.59 Å), 3 Ca at 2.90 Å and 3 Pd at 2.90 Å"}, "lowest_mixture_of_other_formulas": [{"formula": "CaPd", "space_group": "Cmcm", "share_of_atoms": 0.5, "formation_energy_eV_per_atom": -0.67, "structure_is_by_analogy": true}, {"formula": "Ni", "share_of_atoms": 0.5}], "energy_above_that_mixture_meV_per_atom": 67}, "notes_on_the_results": {"notes": ["The formation energy is relative to fcc Ca, ferromagnetic fcc Ni and fcc Pd (ferromagnetic in r²SCAN, unlike the real metal; the moments lower that metal by about 10 meV per Pd atom).", "The magnetic order is undecided, since the lowest states are too close to rank with confidence."]}, "run_times": {"relaxation_and_ground_state": ["The learned potential PET-OMat, first guess at the structure, which DFT may not use (12 atoms): 11 s on 4 vCPUs (AMD EPYC).", "r²SCAN single point, 5 runs (12 atoms): from 15 s (196 k-points, light settings) to 38 s (196 k-points, spin-polarised, light settings) on 4 vCPUs (Intel Xeon), summing to 2.3 min.", "r²SCAN single point, 13 runs (spin-polarised): from 9 s (24 atoms, 98 k-points, light settings) to 67 s (24 atoms, 128 k-points, light settings) on 16 vCPUs, summing to 5.6 min.", "r²SCAN relaxation (12 atoms, 242 k-points, spin-polarised, 5 steps): 17 s on 16 vCPUs (AMD EPYC).", "r²SCAN single point (24 atoms, 128 k-points, spin-polarised, light settings): 2.1 min on 16 vCPUs (AMD EPYC).", "r²SCAN single point (24 atoms, 128 k-points, spin-polarised, light settings): 4.9 min on 32 vCPUs (Intel Xeon).", "r²SCAN single point with band energies (12 atoms, 512 k-points, bands at 150 k-points, spin-polarised): 28 s on 16 vCPUs (AMD EPYC).", "Together these used 5.0 vCPU-hours."]}}